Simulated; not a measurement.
{"formula": "Zr3Cu4Ge4", "space_group": "Immm", "property": "plasma frequency and Fermi velocity", "method": {"name": "r²SCAN", "program": "The DFT code and BoltzTraP2 26.3.1", "known_error": "In our tests on 28 metals, its plasma frequencies missed the measured ones by 13% in the median and were mostly too high, most of all in the magnets Fe and FeSn, at 1.7 and 2.6 times the measured."}, "notes": ["BoltzTraP2 interpolated the bands from 520 irreducible k-points. The sums over the Fermi surface are at 300 K, without spin–orbit coupling. The plasma frequency is Drude's, unscreened. All electrons are taken to have one mean free path λ, which isn't calculated. Correlations that make electrons heavier are left out."], "values": {"plasma_frequency_eV": 3.41, "rms_fermi_velocity_1e5_m_per_s": 4.01, "resistivity_times_mean_free_path_1e-16_ohm_m2": 18.7, "lowest_plasma_frequency_eV": 3.08, "highest_plasma_frequency_eV": 3.85, "resistivity_times_mean_free_path_along_best_axis_1e-16_ohm_m2": 14.6, "resistivity_times_mean_free_path_along_worst_axis_1e-16_ohm_m2": 22.4}, "structure": {"cell": {"a": 3.995, "b": 6.507, "c": 13.293}, "sites": [["Zr", "2a", 0, 0, 0], ["Zr", "4j", 0.5, 0, 0.3753], ["Cu", "8l", 0, 0.308, 0.3293], ["Ge", "4h", 0, 0.1989, 0.5], ["Ge", "4i", 0, 0, 0.2161]], "relaxed_in": "r²SCAN", "starting_structure": "a calculated one, made by putting other elements into a structure from the Materials Project or the Crystallography Open Database and relaxing it with the learned potential PET-OMat"}, "ground_state": {"method": "r²SCAN", "program": "dft", "energy_above_hull_meV_per_atom": 16, "magnetic_order": "none"}, "notes_on_the_results": {"notes": ["The plasma frequency is 3.85 eV along b, 3.26 along a and 3.08 along c, with a root mean square of 3.41. On their own k-mesh, these sums have 0.44 states per eV and atom at the Fermi level.", "The resistivity times λ is 14.6 × 10⁻¹⁶ Ω m² along b, 20.9 along c and 22.4 along a, with a harmonic mean of 18.7."]}, "run_times": {"this_property": ["r²SCAN single point with band energies, 5 runs (11 atoms, 240 k-points): from 9 s (bands at 77 k-points) to 24 s (bands at 320 k-points) on 16 vCPUs (AMD EPYC), summing to 87 s.", "BoltzTraP2, band interpolation and Boltzmann transport, 3 runs (11 atoms, 5 bands): from 3 s (77 irreducible k-points) to 4 s (520 irreducible k-points) on 4 vCPUs (Intel Xeon), summing to 10 s.", "Together these used 24 vCPU-minutes."]}}